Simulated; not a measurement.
{"formula": "Cu2O", "space_group": "P2_1/m", "property": "lattice thermal conductivity", "of": {"temperature_K": 300}, "method": {"name": "harmonic phonons by finite displacements in r²SCAN", "program": "Our DFT code for the forces and phonopy 4.13 for the interpolation, with our own scripts for the force constants and sums", "known_error": "In our tests of r²SCAN, 11 of 136 crystals with a measured structure had an imaginary mode, and in 7 crystals whose lowest mode was at 20i to 73i cm⁻¹, VASP's lay within 9 cm⁻¹ of it."}, "notes": ["The electrons are smeared by 0.15 eV, which weakens any anomaly that comes from the Fermi surface.", "In a metal an imaginary mode can depend on the functional: in our test on a compound without moments, one of about 70i cm⁻¹ in r²SCAN was a real 75 in PBEsol.", "The k-points can move a metal's low modes far: in our tests a denser mesh raised one by half in one metal, and made a large imaginary one real in another.", "Wavevectors q are in the reciprocal axes of the conventional cell.", "The remaining notes are on the crystal's structure and ground state.", "r²SCAN binds monovalent Cu in oxides too weakly against divalent Cu and the metal, by about 0.1 eV for each Cu atom in our test against measurement. So it makes Cu₂O unstable against CuO and Cu, though the real one is stable.", "r²SCAN puts Cu's and Ag's filled d levels too high, so such a compound's gap is typically 0.8 to 1.5 eV too narrow, and can close."], "caution": "The crystal's structure or ground state is in some doubt; see the notes after the results.", "structure": {"cell": {"a": 3.211, "b": 5.191, "c": 4.547, "beta": 99.09}, "sites": [["Cu", "2a", 0, 0, 0], ["Cu", "2d", 0.5, 0, 0.5], ["O", "2e", 0.1433, 0.25, 0.2929]], "relaxed_in": "r²SCAN", "starting_structure": "a calculated one from the Open Quantum Materials Database"}, "values": {"conductivity_W_per_m_K": null}, "ground_state": {"method": "r²SCAN", "program": "our DFT code", "energy_above_hull_meV_per_atom": 162, "magnetic_order": "none"}, "notes_on_the_results": {"notes": ["No conductivity was calculated, since the Boltzmann equation needs every phonon to be real.", "There are imaginary modes at 1 of the 10 wavevectors that were calculated. The lowest calculated mode is 40i cm⁻¹ at q = (1/2, 0, 1/2). It has 88% of its kinetic energy on Cu and 12% on O, and moves the atoms mostly along b. Cu moves furthest. So the crystal, as calculated, would distort at 0 K, unless zero-point motion prevents it. Heat can make such a structure stable, which harmonic phonons can't show.", "The remaining notes are on the crystal's structure and ground state.", "The crystal's relaxation began in space group P2_1 with 6 atoms in the primitive cell, and ended within 0.03 Å of the higher symmetry of space group P2_1/m.", "Another structure of this formula, a measured one (COD 9007497) in space group Pn-3m, lies 136 meV per atom below the crystal."]}, "run_times": {"this_property": ["Our DFT code, r²SCAN single point (6 atoms, 1,280 k-points): 32 s on 4 vCPUs (AMD EPYC).", "Our DFT code, r²SCAN single point, 91 runs: from 10 s (6 atoms, 1,280 k-points) to 97 s (24 atoms, 320 k-points) on 16 vCPUs (AMD EPYC), summing to 70 min.", "phonopy, phonon spectrum and thermal properties from given force constants (6 atoms): 2 s on 4 vCPUs (Intel Xeon).", "phonopy, phonon density of states from given force constants (6 atoms): 1 s on 4 vCPUs (Intel Xeon).", "Together these used 19 vCPU-hours."]}}